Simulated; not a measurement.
{"formula": "Y2PdSn4", "space_group": "Amm2", "property": "relaxed structure and formation energy", "method": {"name": "r²SCAN", "program": "dft", "known_error": "On alloys and other crystals with few anions or none in our tests, it missed measured formation enthalpies by 0.05 eV per atom and volumes by 1.5% on average. Its competing phases and elements may have used any of our builds. Put on one zero, their energies agreed within 0.13 meV per atom in nine of ten, but about one magnetic run in fifty ended in another state."}, "notes": ["A learned potential took the relaxation's first steps, and DFT finished it. No distortion of lower symmetry was looked for, except any that an order of spins or orbitals brings, so the crystal may be unstable against one.", "The values with spin–orbit coupling rest on a further run, with no atom moved. All the others leave it out.", "The hull is built from a list of measured and predicted phases of these elements, in the same method. Most of those were relaxed by a learned potential and then loosely by DFT, which in a few left the potential's cell as it was.", "In our tests the cohesive energies of 22 transition metals missed by 0.4 eV per atom on average, and a compound carries its elements' errors in proportion.", "The states at the Fermi level are averaged over about 0.1 eV.", "A label such as Y1 counts that element's sites, in the structure's order.", "The formation energy is relative to hcp Y (ferromagnetic in r²SCAN, unlike the real metal; the moments lower that metal by about 40 meV per Y atom), fcc Pd (ferromagnetic in r²SCAN, unlike the real metal; the moments lower that metal by about 10 meV per Pd atom) and grey Sn.", "Our list of phases has no other structure of this formula, so none was compared.", "r²SCAN puts grey tin, the reference for Sn, about 0.1 eV per atom too far below white tin, the metal (against the real difference in Mehl et al., arXiv:2010.07168). So a metal's formation energy can be about 0.1 eV too high for each Sn atom, as our fit to measured intermetallics also finds, with a wide scatter. That changes its energy above the hull only where elemental Sn is a competing phase."], "values": {"formation_energy_eV_per_atom": -0.649, "energy_above_hull_meV_per_atom": 54, "cohesive_energy_eV_per_atom": 4.27, "band_gap_eV": 0.0, "states_at_fermi_level_per_eV_per_atom": 0.3, "unenhanced_sommerfeld_coefficient_mJ_per_K2_per_mol_of_atoms": 0.72, "density_g_per_cm3": 7.2, "volume_Å3_per_atom": 25.0, "magnetic_order": "none", "formation_energy_with_spin_orbit_eV_per_atom": -0.648, "band_gap_with_spin_orbit_eV": 0.0, "states_at_fermi_level_with_spin_orbit_per_eV_per_atom": 0.3, "dimensions_of_bonding": 3, "is_polar": true, "nearest_neighbours_Å": {"Pd–Sn": 2.56, "Sn–Sn": 2.86, "Y–Sn": 3.19}, "neighbours": {"Y1": "10 Sn at 3.19 to 3.45 Å", "Y2": "10 Sn at 3.33 to 3.81 Å and 4 Pd at 3.33 Å", "Pd": "5 Sn (1 at 2.56, 2 at 2.68 and 2 at 2.69 Å) and 4 Y at 3.33 Å", "Sn1 and Sn4": "2 Pd at 2.68 to 2.69 Å (107 to 109° apart), 4 Sn at 3.08 Å and 4 Y at 3.24 to 3.61 Å", "Sn2": "1 Pd at 2.56 Å, 2 Sn at 2.86 Å and 6 Y (4 at 3.33 and 2 at 3.45 Å)", "Sn3": "2 Sn at 2.86 Å (99° apart) and 6 Y (4 at 3.19 and 2 at 3.81 Å)"}, "lowest_mixture_of_other_formulas": [{"formula": "YPdSn2", "space_group": "Pnma", "share_of_atoms": 0.571, "formation_energy_eV_per_atom": -0.751, "structure_is_from": "Alexandria"}, {"formula": "YSn2", "space_group": "Cmcm", "share_of_atoms": 0.429, "formation_energy_eV_per_atom": -0.639, "structure_is_from": "the Materials Project"}], "energy_above_that_mixture_meV_per_atom": 54}, "structure": {"cell": {"a": 4.365, "b": 4.339, "c": 18.478}, "sites": [["Y", "2a", 0, 0, 0], ["Y", "2b", 0.5, 0, 0.2144], ["Pd", "2a", 0, 0, 0.7837], ["Sn", "2a", 0, 0, 0.3701], ["Sn", "2a", 0, 0, 0.6452], ["Sn", "2b", 0.5, 0, 0.545], ["Sn", "2b", 0.5, 0, 0.868]], "relaxed_in": "r²SCAN", "before_relaxation": {"source": "a guess, made by putting other elements into another crystal's structure, and relaxing or resizing it with learned potentials", "space_group": "Amm2", "cell": {"a": 4.382, "b": 4.379, "c": 18.084}, "sites": [["Y", "2a", 0, 0, 0], ["Y", "2b", 0.5, 0, 0.211], ["Pd", "2a", 0, 0, 0.7815], ["Sn", "2a", 0, 0, 0.367], ["Sn", "2a", 0, 0, 0.6406], ["Sn", "2b", 0.5, 0, 0.5383], ["Sn", "2b", 0.5, 0, 0.8663]]}}, "notes_on_the_results": {"notes": ["The relaxed crystal is itself among the listed phases, one built by analogy with a form of Nd₂PdSn₄.", "No lower state came from starting with parallel or opposed spins."]}, "run_times": {"relaxation_and_ground_state": ["The learned potential PET-MAD, first guess at the structure, which DFT may not use (7 atoms): 12 s on 4 vCPUs (AMD EPYC).", "r²SCAN single point, 8 runs (7 atoms): from 11 s (216 k-points, light settings) to 28 s (540 k-points) on 4 vCPUs (AMD EPYC), summing to 2.4 min.", "r²SCAN single point, 4 runs (14 atoms, spin-polarised, light settings): from 18 s (108 k-points) to 25 s (144 k-points) on 16 vCPUs (AMD EPYC), summing to 82 s.", "r²SCAN relaxation (7 atoms, 280 k-points, 5 steps): 10 s on 16 vCPUs (AMD EPYC).", "r²SCAN single point with band energies (7 atoms, 270 k-points, bands at 238 k-points): 8 s on 16 vCPUs (AMD EPYC).", "r²SCAN single point with density of states (7 atoms, 100 k-points, 800-point k-mesh for the density of states): 30 s on 4 vCPUs (AMD EPYC).", "r²SCAN+SOC single point with density of states (7 atoms, 100 k-points, 800-point k-mesh for the density of states): 25 s on 16 vCPUs (AMD EPYC).", "Together these used 46 vCPU-minutes."]}}